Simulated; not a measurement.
{"formula": "MgO", "crystal": "MgO", "space_group": "Fm-3m", "property": "how much a point defect lowers the lattice thermal conductivity", "of": {"defect": "Sn on Mg's site", "site": "4a (0, 0, 0)", "charge": 0, "unpaired_electrons": 0, "guest's_distance_from_that_site_in_r²SCAN_Å": 0.0, "masses_amu": {"Sn": 118.7, "Mg": 24.3}, "1e20_per_cm3_as_percent_of_the_atoms": 0.092}, "series": ["Defects on Mg's site in MgO, at a charge of 0, as scatterers of heat", "Sn on Mg's site in MgO, at each charge, as a scatterer of heat", "Sn on Mg's site in different crystals, at a charge of 0, as a scatterer of heat"], "method": {"programs": "VASP 6.6.1 for the forces, phono3py 4.13 for three-phonon scattering and the Boltzmann equation, FourPhonon 1.3 for four-phonon scattering, and our own scripts for the sum over the three lowest branches, isotope scattering (by Tamura's formula), relaxations, force constants and T-matrix", "steps": ["The defect's spin and starting structure were taken from a separate search of ours in VASP, among several structures. By that search's energies in r²SCAN, set against HSE06's band edges, this is its stable charge for Fermi levels from 4.46 to 6.54 eV above the valence-band top, in a gap of 6.54 eV.", "It was relaxed in r²SCAN in supercells of 64 and 216 sites, and from r²SCAN's structure in HSE06 and in PBEsol in 64, each at that method's own lattice constants. Since one k-point can distort a defect in the small supercell, r²SCAN relaxed it there with 4 symmetric ones, and the force that one alone then leaves was taken out of the other two methods' relaxations. Its distances and stretching constants are given for the large supercell in r²SCAN, and for the small one in the other two.", "In each of those, force constants were calculated for the guest and its first neighbours, and for any far-moved or spin-bearing atoms and their neighbours, by moves of ±0.02 Å, with symmetry used for equivalent atoms. In r²SCAN's small supercell that was done for the nearest 19 atoms, out to about the second neighbours, and every method takes the outer ones' part from there. HSE06 and PBEsol take the change from the small supercell to the large one from r²SCAN. Further out, to about 8 Å, the change in the force constants comes from the defect's strain and the pure crystal's third-order constants.", "Each phonon's rate of scattering is the T-matrix's, which holds to all orders for one defect in an endless crystal (after Mingo and others, 2010). It's averaged over the defect's orientations, multiplied by the concentration, and added to the phonon's other rates. A rate that is given for a frequency is a weighted mean over the phonons within about 12% of it, each scaled to it as the fourth power (or within about 20% and as the square, for the pure crystal's). So near a sharp resonance it can be far from the rate at that very frequency. Mass and bonds interfere, so their separate parts don't add up to the whole. A resonance here is a frequency at which one scattering channel's phase shift rises through an odd multiple of π/2, where that channel scatters as strongly as it can. It may be sharp or very broad, and is counted only if the shift goes on by at least 0.1π before it falls back. The shifts are found with the crystal's spectrum smoothed over about 0.2% of its highest frequency, so a resonance that needs a sharper feature of that spectrum, such as a flat band's edge, isn't counted. In 200 tests on coarser grids of frequencies and wavevectors, 96% gave the same result within 3%. In the others the lowest resonance moved by up to 60%, or was found on only one grid.", "The pure crystal was relaxed in each method, at 0 K and with no thermal expansion. HSE06's was relaxed in r²SCAN with the hybrid's change in the forces and stress added, as found in a supercell of 64 atoms.", "Its harmonic force constants come from moving each atom by ±0.02 Å, in r²SCAN in a supercell of 216 atoms. HSE06's and PBEsol's are those, plus the method's own difference from r²SCAN in 64 atoms. Each supercell has one k-point, away from Γ, and a cutoff of 420 eV. The dipoles' long-range part has VASP's Born charges in PBEsol, and the electronic permittivity in r²SCAN from our DFT code. It's multiplied by 1.01 in HSE06 and 0.92 in PBEsol, as fitted to their distant force constants.", "Its third- and fourth-order constants were fitted to the forces in small, randomly shaken supercells, in r²SCAN and in PBEsol. HSE06 has no fit of its own. It takes r²SCAN's, with the third order multiplied by 0.98, the ratio of the two methods' cubic forces in one shaken supercell.", "The conductivity is the lattice's alone, with three-phonon, four-phonon and natural isotope scattering, and is a mean over directions unless one is named. Relaxation times were summed over a mesh of 29,791 wavevectors, except in the three lowest branches, which our own script summed over 6,000 distinct ones that crowd towards Γ. There the three- and four-phonon rates are interpolated, with the three-phonon ones near Γ calculated on meshes two and four times as fine. For longer waves than were calculated, both are taken to fall as the square of the frequency. What the full solution of the Boltzmann equation adds to the relaxation times' result was taken from a mesh of 9,261 wavevectors, and the tunnelling between branches was added."], "known_error": "This method missed our pass mark against measurements at 300 K. For 11 impurities that give few free carriers, r²SCAN's added thermal resistivity is typically off by a factor of 1.6, either way, where the mark was 1.5. The worst three are off by 2.5 to 3, and the conductivity itself typically by 22%. Of 21 pairs of their samples that differ clearly, 15 are in the right order. A twelfth impurity gave no result. No oxide is in that check. The change in the force constants is cut off beyond the nearest atoms, in every method alike. Against r²SCAN's own forces for a frozen sound wave, on ten dopants, that put the bonds' part of the scattering off by about 10% in the middle of the acoustic band, and by a typical factor of 1.5 (2.7 at worst) at the lowest frequencies tested, either way. Against published calculations of 12 defects, r²SCAN's added resistivity is within 40% for nine. For three shallow dopants it's about two to four times smaller than theirs, which we haven't explained."}, "results": {"r²SCAN": {"mean_conductivity_at_300_K_W_per_m_K": {"pure": 50.4, "1e17 per cm³": 50.3, "1e18 per cm³": 50.0, "1e19 per cm³": 47.0, "1e20 per cm³": 33.2, "1e21 per cm³": 12.8}, "defects_per_cm3_that_lower_it_by": {"a tenth": 1.6e+19, "half": 2.3e+20}, "with_1e20_defects_per_cm3": {"fall_at_300_K_percent": 34, "added_thermal_resistivity_at_300_K_m_K_per_kW": 10, "conductivity_at_300_K_with_part_of_the_scattering_W_per_m_K": {"the change of mass alone": 40.7, "the change of the bonds alone": 36.8}, "other_conductivities_W_per_m_K": {"at 200 K": {"pure": 81.8, "with_defects": 44.3}, "at 400 K": {"pure": 36.0, "with_defects": 26.3}, "at 600 K": {"pure": 22.3, "with_defects": 18.1}, "with boundaries that limit free paths to 20 nm, at 300 K": {"pure": 19.7, "with_defects": 15.5}, "with boundaries that limit free paths to 100 nm, at 300 K": {"pure": 32.9, "with_defects": 22.6}, "with boundaries that limit free paths to 1000 nm, at 300 K": {"pure": 44.2, "with_defects": 28.6}}, "below_which_half_of_the_heat_is_carried_by_relaxation_times_at_300_K": {"frequency_THz": {"pure": 6.9}, "free_path_nm": {"pure": 33}}, "mean_scattering_rates_of_phonons_at_300_K_per_ns": {"2 THz": {"by_the_defects": 2.4, "by_their_mass_alone": 2.2, "by_their_bonds_alone": 0.3, "in_the_pure_crystal": 55}, "3 THz": {"by_the_defects": 39, "by_their_mass_alone": 28, "by_their_bonds_alone": 1.9, "in_the_pure_crystal": 140}, "4 THz": {"by_the_defects": 420, "by_their_mass_alone": 370, "by_their_bonds_alone": 9.1, "in_the_pure_crystal": 300}, "6 THz": {"by_the_defects": 140, "by_their_mass_alone": 70, "by_their_bonds_alone": 160, "in_the_pure_crystal": 330}, "8 THz": {"by_the_defects": 140, "by_their_mass_alone": 29, "by_their_bonds_alone": 140, "in_the_pure_crystal": 370}, "12 THz": {"by_the_defects": 180, "by_their_mass_alone": 21, "by_their_bonds_alone": 170, "in_the_pure_crystal": 540}}}, "lowest_resonance": {"frequency_THz": 3.8}, "the_guest's_neighbours": [{"to": "6 O", "distance_Å": 2.3, "stretching_constant_eV_per_Å2": 3.4}], "Mg's_neighbours_in_the_pure_crystal": [{"to": "6 O", "distance_Å": 2.1, "stretching_constant_eV_per_Å2": 1.4}], "principal_stiffnesses_against_moving_that_atom_alone_eV_per_Å2": {"Sn": [13.7, 13.7, 13.7], "Mg in the pure crystal": [12.3, 12.3, 12.3]}}, "HSE06": {"mean_conductivity_at_300_K_W_per_m_K": {"pure": 51.2, "1e17 per cm³": 51.2, "1e18 per cm³": 50.8, "1e19 per cm³": 47.6, "1e20 per cm³": 33.3, "1e21 per cm³": 12.8}, "defects_per_cm3_that_lower_it_by": {"a tenth": 1.5e+19, "half": 2.2e+20}, "with_1e20_defects_per_cm3": {"fall_at_300_K_percent": 35, "added_thermal_resistivity_at_300_K_m_K_per_kW": 11, "conductivity_at_300_K_with_part_of_the_scattering_W_per_m_K": {"the change of mass alone": 41.2, "the change of the bonds alone": 37.5}, "other_conductivities_W_per_m_K": {"at 200 K": {"pure": 83.3, "with_defects": 44.4}, "at 400 K": {"pure": 36.7, "with_defects": 26.5}, "at 600 K": {"pure": 22.6, "with_defects": 18.2}, "with boundaries that limit free paths to 20 nm, at 300 K": {"pure": 19.8, "with_defects": 15.4}, "with boundaries that limit free paths to 100 nm, at 300 K": {"pure": 33.2, "with_defects": 22.5}, "with boundaries that limit free paths to 1000 nm, at 300 K": {"pure": 44.8, "with_defects": 28.5}}, "below_which_half_of_the_heat_is_carried_by_relaxation_times_at_300_K": {"frequency_THz": {"pure": 6.8}, "free_path_nm": {"pure": 34}}, "mean_scattering_rates_of_phonons_at_300_K_per_ns": {"2 THz": {"by_the_defects": 2.4, "by_their_mass_alone": 2.3, "by_their_bonds_alone": 0.3, "in_the_pure_crystal": 53}, "3 THz": {"by_the_defects": 39, "by_their_mass_alone": 30, "by_their_bonds_alone": 2.0, "in_the_pure_crystal": 130}, "4 THz": {"by_the_defects": 420, "by_their_mass_alone": 370, "by_their_bonds_alone": 9.7, "in_the_pure_crystal": 290}, "6 THz": {"by_the_defects": 170, "by_their_mass_alone": 70, "by_their_bonds_alone": 160, "in_the_pure_crystal": 330}, "8 THz": {"by_the_defects": 140, "by_their_mass_alone": 29, "by_their_bonds_alone": 150, "in_the_pure_crystal": 370}, "12 THz": {"by_the_defects": 180, "by_their_mass_alone": 21, "by_their_bonds_alone": 170, "in_the_pure_crystal": 540}}}, "lowest_resonance": {"frequency_THz": 3.8}, "the_guest's_neighbours": [{"to": "6 O", "distance_Å": 2.27, "stretching_constant_eV_per_Å2": 3.3}], "Mg's_neighbours_in_the_pure_crystal": [{"to": "6 O", "distance_Å": 2.1, "stretching_constant_eV_per_Å2": 1.3}], "principal_stiffnesses_against_moving_that_atom_alone_eV_per_Å2": {"Sn": [13.6, 13.6, 13.6], "Mg in the pure crystal": [12.3, 12.3, 12.3]}}, "PBEsol": {"mean_conductivity_at_300_K_W_per_m_K": {"pure": 50.5, "1e17 per cm³": 50.5, "1e18 per cm³": 50.1, "1e19 per cm³": 47.2, "1e20 per cm³": 33.3, "1e21 per cm³": 12.7}, "defects_per_cm3_that_lower_it_by": {"a tenth": 1.6e+19, "half": 2.3e+20}, "with_1e20_defects_per_cm3": {"fall_at_300_K_percent": 34, "added_thermal_resistivity_at_300_K_m_K_per_kW": 10, "conductivity_at_300_K_with_part_of_the_scattering_W_per_m_K": {"the change of mass alone": 40.7, "the change of the bonds alone": 37.1}, "other_conductivities_W_per_m_K": {"at 200 K": {"pure": 81.1, "with_defects": 44.1}, "at 400 K": {"pure": 36.2, "with_defects": 26.4}, "at 600 K": {"pure": 22.3, "with_defects": 18.1}, "with boundaries that limit free paths to 20 nm, at 300 K": {"pure": 20.0, "with_defects": 15.8}, "with boundaries that limit free paths to 100 nm, at 300 K": {"pure": 33.5, "with_defects": 23.2}, "with boundaries that limit free paths to 1000 nm, at 300 K": {"pure": 44.8, "with_defects": 29.1}}, "below_which_half_of_the_heat_is_carried_by_relaxation_times_at_300_K": {"frequency_THz": {"pure": 6.9}, "free_path_nm": {"pure": 30}}, "mean_scattering_rates_of_phonons_at_300_K_per_ns": {"2 THz": {"by_the_defects": 2.8, "by_their_mass_alone": 2.5, "by_their_bonds_alone": 0.32, "in_the_pure_crystal": 55}, "3 THz": {"by_the_defects": 54, "by_their_mass_alone": 34, "by_their_bonds_alone": 1.9, "in_the_pure_crystal": 150}, "4 THz": {"by_the_defects": 360, "by_their_mass_alone": 380, "by_their_bonds_alone": 8.4, "in_the_pure_crystal": 290}, "6 THz": {"by_the_defects": 110, "by_their_mass_alone": 64, "by_their_bonds_alone": 130, "in_the_pure_crystal": 310}, "8 THz": {"by_the_defects": 130, "by_their_mass_alone": 26, "by_their_bonds_alone": 130, "in_the_pure_crystal": 350}, "12 THz": {"by_the_defects": 180, "by_their_mass_alone": 20, "by_their_bonds_alone": 170, "in_the_pure_crystal": 550}}}, "lowest_resonance": {"frequency_THz": 3.7}, "the_guest's_neighbours": [{"to": "6 O", "distance_Å": 2.28, "stretching_constant_eV_per_Å2": 3.5}], "Mg's_neighbours_in_the_pure_crystal": [{"to": "6 O", "distance_Å": 2.1, "stretching_constant_eV_per_Å2": 1.3}], "principal_stiffnesses_against_moving_that_atom_alone_eV_per_Å2": {"Sn": [13.3, 13.3, 13.3], "Mg in the pure crystal": [11.8, 11.8, 11.8]}}}, "agreement": "At 300 K, 1e20 of these defects per cm³ lower the mean conductivity by 34% in r²SCAN, 35% in HSE06 and 34% in PBEsol. So the methods agree closely on the added resistivity, whose largest value is 1.03 times the smallest. Beside that of the Mg that it replaces, the guest's mean stiffness is 11% higher in r²SCAN, 11% higher in HSE06 and 13% higher in PBEsol. In r²SCAN the change of the bonds alone scatters more than that of mass; in HSE06 and PBEsol the changes of mass and of the bonds scatter about equally. The lowest resonance is at 3.8 THz in r²SCAN, 3.8 THz in HSE06 and 3.7 THz in PBEsol.", "structure": {"host": {"cell_in_Å": {"r²SCAN": {"a": 4.193}, "HSE06": {"a": 4.197}, "PBEsol": {"a": 4.208}}, "sites_in_r²SCAN": [["Mg", "4a", 0.0, 0.0, 0.0], ["O", "4b", 0.5, 0.5, 0.5]], "starting_structure": "a measured one from the Crystallography Open Database"}, "the_guest's_place_in_r²SCAN_as_fractions_of_the_cell": [0.0, 0.0, 0.0], "nearby_atoms_in_r²SCAN_in_Å_from_the_guest_with_x_along_a_and_y_in_the_plane_of_a_and_b": [["Sn", 0.0, 0.0, 0.0], ["O", 0.0, 0.0, 2.3], ["O", 0.0, 2.3, 0.0], ["O", -2.3, 0.0, 0.0], ["O", 2.3, 0.0, 0.0], ["O", 0.0, -2.3, 0.0], ["O", 0.0, 0.0, -2.3], ["Mg", 2.13, 2.13, 0.0], ["Mg", -2.13, -2.13, 0.0], ["Mg", -2.13, 0.0, -2.13], ["Mg", 0.0, 2.13, -2.13], ["Mg", 2.13, 0.0, 2.13], ["Mg", 0.0, -2.13, 2.13], ["Mg", 2.13, -2.13, 0.0], ["Mg", 0.0, -2.13, -2.13], ["Mg", 2.13, 0.0, -2.13], ["Mg", -2.13, 2.13, 0.0], ["Mg", -2.13, 0.0, 2.13], ["Mg", 0.0, 2.13, 2.13]]}, "notes": {"on all the methods": ["These values are for this defect alone, spread at random, with no clusters or precipitates. The higher concentrations may be far more than the crystal can dissolve.", "Spin–orbit coupling is left out.", "In r²SCAN, the added resistivity at 1e20 per cm³ changes by 0.82% without the finest mesh of wavevectors, by relaxation times, and by under 0.1% if the second neighbours' own force constants come from the strain alone.", "The pure crystal's own force constants and scattering rates were calculated once beforehand, in 138 core-hours, which the runs below leave out."]}, "run_times": ["r²SCAN relaxation in VASP, 3 runs (64 to 216 atoms): 293 to 1,512 s each on 32 vCPUs (AMD EPYC).", "r²SCAN relaxation in VASP (64 atoms): 85 s on 16 vCPUs (AMD EPYC).", "r²SCAN force constants in VASP (64 atoms): 514 s on 16 vCPUs (Intel Xeon).", "the change in the force constants, and the supercell's stability, 4 runs: 2 to 3 s each on 4 vCPUs (AMD EPYC, Intel Xeon).", "r²SCAN force constants in VASP (216 atoms): 2,071 s on 32 vCPUs (AMD EPYC).", "the T-matrix, and the Boltzmann equation in phono3py, 3 runs: 374 to 396 s each on 16 vCPUs (AMD EPYC).", "the scattering's phase shifts, for any resonances, 3 runs: 66 to 89 s each on 16 vCPUs (AMD EPYC).", "HSE06 relaxation in VASP (64 atoms): 223 s on 16 vCPUs (AMD EPYC).", "HSE06 force constants in VASP (64 atoms): 702 s on 16 vCPUs (Intel Xeon).", "PBEsol relaxation in VASP (64 atoms): 79 s on 16 vCPUs (AMD EPYC).", "PBEsol force constants in VASP (64 atoms): 155 s on 16 vCPUs (AMD EPYC)."]}